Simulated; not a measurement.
{"formula": "MgF2", "space_group": "P4_2/mnm", "property": "a dopant's or impurity's charge states, levels and formation energy", "of": {"defect": "Ta on Mg's site"}, "series": ["Guests on Mg's site in MgF2 (P4_2/mnm)", "Ta on Mg's site in different crystals"], "results": {"r²SCAN": {"method": {"name": "r²SCAN supercell at one k-point, searched from several starting structures in PBEsol, corrected for its size, and set against HSE06's band edges, with the energies of the states that are stable or nearly so from a larger supercell of 192 atoms", "program": "VASP 6.6.1 for the supercells and the alignment of the band edges, and our DFT code for the host's permittivities, gap in HSE06 and competing phases, with our own scripts for the search, the relaxations and the size correction", "known_error": "As it's run here, against 33 measured levels of 4d and 5d metals on a site (21 in Si or Ge), this method was 0.18 eV off on average, or 14% of the gap (35% at worst), and mostly too high, where guessing mid-gap is 26% off. Any that it didn't find in the gap (5) count as at its edge. That passed our mark. The tests of the method as it's run here weren't blind: the calculation, and our rules for which values count, were refined after results on those cases had been seen, though nothing was fitted to them. Formation energies were checked only for 8 interstitial 3d metals in Si, and were 0.43 eV (16%) from measured ones on average, and mostly too low.", "formation_energies": "They are VASP's, all lowered by 0.29 eV, which is our DFT code's difference from it on single points at a charge of +2, each with its own elements. That is because VASP's PAW files here are lighter. At a charge of 0 the shifted energy still lies about 0.20 eV below our DFT code's."}, "values": {"host_band_gap_in_HSE06_eV": 9.47, "stable_charges": [3, 2, 1, 0], "transition_levels": [{"charges": "+3/+2", "above_valence_band_eV": 2.94, "below_conduction_band_eV": 6.52}, {"charges": "+2/+1", "above_valence_band_eV": 5.03, "below_conduction_band_eV": 4.44}, {"charges": "+1/0", "above_valence_band_eV": 7.21, "below_conduction_band_eV": 2.25}], "formation_energy_with_fermi_level_at_valence_band_top_eV": {"+3": -11.49, "+2": -8.54, "+1": -3.51, "0": 3.7, "-1": 13.39}, "formation_energy_with_fermi_level_in_mid_gap_eV": 0.92, "growth_for_these_energies": {"favours_the_defect": "most", "chemical_potentials_from_elements_at_0_K_eV": {"Ta": 0.0, "Mg": -3.07}, "in_equilibrium_with": ["elemental Ta", "solid MgTa₂F₁₂ (structure by analogy)"]}, "unpaired_electrons": {"+3": 0, "+2": 1, "+1": 2, "0": 3}, "capture_of_a_carrier": {"charge_before": 1, "captures": "hole", "zero_phonon_line_eV": 5.03, "relaxation_energy_eV": 1.65, "mean_phonon_energy_meV": 67, "huang_rhys_factor": 24.8, "classical_barrier_to_nonradiative_capture_eV": 1.73, "emission_peak_if_radiative_eV": 3.38, "emission_width_at_300_K_eV": 0.84}}, "bader_charges": {"method": "Bader's partition of r²SCAN's density in our DFT code, on VASP's structures and spins, in units of e. They are usually much smaller than formal charges.", "by_the_cell's_charge": {"+3": {"guest": 3.34, "atom_that_it_replaces": 1.8, "nearest_neighbours": [{"element": "F", "count": 7, "mean_charge": -0.75, "in_the_perfect_crystal": -0.9}]}, "+2": {"guest": 2.84, "atom_that_it_replaces": 1.8, "nearest_neighbours": [{"element": "F", "count": 6, "mean_charge": -0.78, "in_the_perfect_crystal": -0.9}]}, "+1": {"guest": 2.27, "atom_that_it_replaces": 1.8, "nearest_neighbours": [{"element": "F", "count": 6, "mean_charge": -0.83, "in_the_perfect_crystal": -0.9}]}, "0": {"guest": 1.65, "atom_that_it_replaces": 1.8, "nearest_neighbours": [{"element": "F", "count": 6, "mean_charge": -0.87, "in_the_perfect_crystal": -0.9}]}}}, "second_code": {"method": "Our DFT code repeated the stable states in r²SCAN as single points on VASP's structures and spins, with its own PAW files and its own energies of the elements. It then searched each for a lower electronic state, with the spin free and the atoms held. The structures, the band edges, any change in a larger supercell and any hydrogen-like estimate are taken from the first calculation, so those aren't checked.", "levels_above_valence_band": {"(+3/+2)": {"VASP_eV": 2.94, "dft_eV": 3.13, "difference_as_percent_of_the_gap": 1.9}, "(+2/+1)": {"VASP_eV": 5.03, "dft_eV": 5.15, "difference_as_percent_of_the_gap": 1.3}, "(+1/0)": {"VASP_eV": 7.21, "dft_eV": 7.29, "difference_as_percent_of_the_gap": 0.8}}, "formation_energy_from_the_elements_in_mid_gap": {"VASP_eV": 4.28, "dft_eV": 3.99, "difference_as_percent": -6.8}, "search_by_charge": {"+3": "It found no state more than 0.05 eV lower.", "+2": "It found no state more than 0.05 eV lower.", "+1": "It found no state more than 0.05 eV lower.", "0": "It found no state more than 0.05 eV lower."}}, "g0w0": {"method": "Our DFT code ran G₀W₀ from r²SCAN, without spin–orbit coupling, on the host's own cell, with a k-mesh of 5×3×3, and on the defect's closed shells, with the supercell's 78 sites and one k-point. A closed shell's quasiparticle gives the level with the atoms held, and our own code corrects that for the cell's size, taking its charge as a point. VASP's energy of the relaxation that follows is added where an electron leaves, and subtracted where one arrives. A level that takes several electrons at once is the mean of its steps. These levels weren't converged in the cell's size or checked against measurements, and a d or f level can depend strongly on the functional from which G₀W₀ starts.", "host's_gap_eV": 12.54, "levels": {"(+3/+2)": {"r²SCAN's_level_as_percent_of_HSE06's_gap": 31, "G₀W₀'s_level_above_its_valence_band_eV": 4.5, "as_percent_of_its_gap": 36, "steps": [{"from_charge": 3, "to_charge": 2, "G₀W₀'s_level_with_the_atoms_held_eV": 6.67, "r²SCAN's_relaxation_energy_eV": 2.08, "change_in_a_larger_supercell_eV": -0.09}]}}}}, "HSE06": {"method": {"name": "HSE06 supercell at one k-point, with the atoms relaxed from where r²SCAN left them after a search in PBEsol, and corrected for its size, with r²SCAN's changes of energy in a larger supercell of 192 atoms", "program": "Our DFT code, after the semilocal runs in VASP 6.6.1, with our own scripts for the search, the relaxations and the size correction", "known_error": "As it's run here, against 33 measured levels of 4d and 5d metals on a site (21 in Si or Ge), this method was 0.12 eV off on average, or 10% of the gap (32% at worst), and mostly too high, where guessing mid-gap is 26% off. Any that it didn't find in the gap (6) count as at its edge. That passed our mark. The tests of the method as it's run here weren't blind: the calculation, and our rules for which values count, were refined after results on those cases had been seen, though nothing was fitted to them."}, "values": {"host_band_gap_eV": 9.47, "stable_charges": [3, 2, 1, 0], "transition_levels": [{"charges": "+3/+2", "above_valence_band_eV": 3.08, "below_conduction_band_eV": 6.39}, {"charges": "+2/+1", "above_valence_band_eV": 5.12, "below_conduction_band_eV": 4.34}, {"charges": "+1/0", "above_valence_band_eV": 7.34, "below_conduction_band_eV": 2.12}], "capture_of_a_carrier": {"charge_before": 1, "captures": "hole", "zero_phonon_line_eV": 5.12, "relaxation_energy_eV": 1.63, "mean_phonon_energy_meV": 67, "huang_rhys_factor": 24.1, "classical_barrier_to_nonradiative_capture_eV": 1.87, "emission_peak_if_radiative_eV": 3.49, "emission_width_at_300_K_eV": 0.84}}}, "DD-RSH-CAM": {"method": {"name": "DD-RSH-CAM supercell at one k-point, with the atoms relaxed from where r²SCAN left them after a search in PBEsol, and corrected for its size, with r²SCAN's changes of energy in a larger supercell of 192 atoms", "program": "Our DFT code, after the semilocal runs in VASP 6.6.1, with our own scripts for the search, the relaxations and the size correction", "known_error": "As it's run here, against 31 measured levels of 4d and 5d metals on a site (21 in Si or Ge), this method was 0.17 eV off on average, or 13% of the gap (32% at worst), and mostly too high, where guessing mid-gap is 25% off. Any that it didn't find in the gap (6) count as at its edge. That passed our mark. It gave no value for 2 more. The tests of the method as it's run here weren't blind: the calculation, and our rules for which values count, were refined after results on those cases had been seen, though nothing was fitted to them."}, "values": {"host_band_gap_eV": 14.21, "stable_charges": [3, 2, 1, 0, -1], "transition_levels": [{"charges": "+3/+2", "above_valence_band_eV": 6.13, "below_conduction_band_eV": 8.08}, {"charges": "+2/+1", "above_valence_band_eV": 8.21, "below_conduction_band_eV": 6.0}, {"charges": "+1/0", "above_valence_band_eV": 10.51, "below_conduction_band_eV": 3.7}, {"charges": "0/-1", "above_valence_band_eV": 13.7, "below_conduction_band_eV": 0.52}], "capture_of_a_carrier": {"charge_before": 3, "captures": "electron", "zero_phonon_line_eV": 8.08, "relaxation_energy_eV": 2.31, "mean_phonon_energy_meV": 62, "huang_rhys_factor": null, "classical_barrier_to_nonradiative_capture_eV": 3.61, "emission_peak_if_radiative_eV": 5.77, "emission_width_at_300_K_eV": 0.98}}}}, "agreement": "The functionals r²SCAN, HSE06 and DD-RSH-CAM agree that this defect can turn positive (a donor level), but not on whether it can also turn negative (an acceptor level): in r²SCAN and HSE06 it is stable at a charge of +3, +2, +1 and 0; in DD-RSH-CAM at +3, +2, +1, 0 and −1. A level counts here however deep it is, and needn't dope the crystal. Of the levels that can be compared, (+3/+2) differs most: r²SCAN, HSE06 and DD-RSH-CAM put it 31%, 33% and 43% of the way up their gaps, and differ by 12% of the gap. These results aren't independent: the hybrids start from r²SCAN's structures and spins, or from each other's, and try no other charge, and r²SCAN takes HSE06's band edges.", "formation_energy_from_the_elements_in_mid_gap": {"about": "The guest comes from its element at 0 K, and any atom that it replaces returns to its own, so no compound limits their chemical potentials. The Fermi level is in the middle of HSE06's gap, and each method has its own lowest charge there. The elements have r²SCAN's structures and magnetic orders in each method, but for weak moments and moves worth under 0.05 eV, and any change that r²SCAN found in a larger supercell is added in each. Unless it's noted otherwise, the r²SCAN and rev-vdW-DF2 values are VASP's, shifted by our DFT code's difference from it on single points in r²SCAN. The HSE06 value comes from the same code and supercells as its levels, with no dispersion forces. The rev-vdW-DF2 value comes from single points in VASP on r²SCAN's structures and spins, at each charge within 0.5 eV of the lowest in r²SCAN. HSE06's and rev-vdW-DF2's formation energies haven't been checked against measurements. HSE06's value rests on elemental Ta, and a hybrid is poorly suited to a metal with partly filled d bands. The shift of VASP's values is 0.29 eV downwards.", "r²SCAN": {"program": "VASP, shifted towards our DFT code", "charge": 2, "energy_eV": 3.99}, "HSE06": {"program": "our DFT code", "charge": 2, "energy_eV": 3.84, "by_charge_with_fermi_level_at_valence_band_top_eV": {"+3": -8.71, "+2": -5.63, "+1": -0.51, "0": 6.84}}, "rev-vdW-DF2": {"program": "VASP, shifted towards our DFT code", "charge": 2, "energy_eV": 4.29}, "agreement": {"on_the_sign": "they agree", "spread_eV": 0.45, "spread_as_percent_of_the_mean_size": 11}}, "explaining_quantities": {"about": "These are for the first supercell, and the charges that came out stable, except those whose energy is only an estimate. Each functional relaxes from the last one's structure, and stops once it's predicted to gain under 8 meV more (16 in r²SCAN, after its first step), so distances may be a few hundredths of an Å off its own minimum, or still the last one's. One k-point can split bonds that should be equal, by as much as 6% for a soft centre in a narrow gap, and so a splitting of that size doesn't show a real distortion. A guest's move off its site may be false too. Orbitals are Kohn–Sham ones at the supercell's one k-point, which misses the band edges, and count from that functional's own valence-band top with no correction for the cell's charge, so they aren't transition levels. The nearest atoms needn't all be bonded.", "host_band_edges_on_r²SCAN's_structure_with_the_mean_potentials_aligned": {"r²SCAN": {"valence_band_top_eV": 0.0, "conduction_band_bottom_eV": 8.05}, "HSE06": {"valence_band_top_eV": -1.13, "conduction_band_bottom_eV": 8.34}}, "host_static_permittivity_in_r²SCAN_principal_values": [4.6, 5.4, 5.4], "r²SCAN": {"moments_and_shares": "within VASP's atomic spheres", "nearest_atoms_of_the_replaced_atom_Å": {"F": [1.98, 1.98, 1.99, 1.99, 1.99, 1.99]}, "by_charge": {"+3": {"nearest_atoms_Å": {"F": [1.93, 1.95, 1.95, 1.96, 1.98, 1.98, 2.08]}, "guest_off_its_site_Å": 0.49, "largest_move_of_a_host_atom_Å": 0.96, "the_cell's_moment_μB": 0, "highest_filled_orbital": {"eV": -0.22, "percent_on_the_guest": 0}, "lowest_empty_orbital": {"eV": 4.03, "percent_on_the_guest": 83}}, "+2": {"no_atom_moved_in_this_functional": true, "nearest_atoms_Å": {"F": [1.94, 1.94, 2.01, 2.01, 2.01, 2.01]}, "guest_off_its_site_Å": 0.0, "largest_move_of_a_host_atom_Å": 0.17, "the_cell's_moment_μB": 1, "moment_on_the_guest_μB": 0.78, "highest_filled_orbital": {"eV": 3.61, "percent_on_the_guest": 86}, "lowest_empty_orbital": {"eV": 4.84, "percent_on_the_guest": 85}}, "+1": {"nearest_atoms_Å": {"F": [2.05, 2.05, 2.06, 2.06, 2.13, 2.14]}, "guest_off_its_site_Å": 0.01, "largest_move_of_a_host_atom_Å": 0.17, "the_cell's_moment_μB": 2, "moment_on_the_guest_μB": 1.51, "highest_filled_orbital": {"eV": 5.26, "percent_on_the_guest": 87}, "lowest_empty_orbital": {"eV": 6.1, "percent_on_the_guest": 87}}, "0": {"nearest_atoms_Å": {"F": [2.15, 2.15, 2.18, 2.18, 2.18, 2.19]}, "guest_off_its_site_Å": 0.0, "largest_move_of_a_host_atom_Å": 0.25, "the_cell's_moment_μB": 3, "moment_on_the_guest_μB": 2.11, "highest_filled_orbital": {"eV": 6.77, "percent_on_the_guest": 90}, "lowest_empty_orbital": {"eV": 8.54, "percent_on_the_guest": 21}}}}, "HSE06": {"moments_and_shares": "Hirshfeld's and Voronoi's, in our DFT code", "nearest_atoms_of_the_replaced_atom_Å": {"F": [1.98, 1.98, 1.99, 1.99, 1.99, 1.99]}, "by_charge": {"+3": {"nearest_atoms_Å": {"F": [1.92, 1.94, 1.94, 1.95, 1.97, 1.97, 2.05]}, "guest_off_its_site_Å": 0.5, "largest_move_of_a_host_atom_Å": 0.97, "the_cell's_moment_μB": 0, "highest_filled_orbital": {"eV": -0.21, "percent_on_the_guest": 0}, "lowest_empty_orbital": {"eV": 5.94, "percent_on_the_guest": 64}}, "+2": {"nearest_atoms_Å": {"F": [1.93, 1.93, 2.01, 2.01, 2.01, 2.01]}, "guest_off_its_site_Å": 0.0, "largest_move_of_a_host_atom_Å": 0.17, "the_cell's_moment_μB": 1, "moment_on_the_guest_μB": 0.8, "highest_filled_orbital": {"eV": 4.11, "percent_on_the_guest": 68}, "lowest_empty_orbital": {"eV": 6.68, "percent_on_the_guest": 68}}, "+1": {"nearest_atoms_Å": {"F": [2.04, 2.04, 2.04, 2.05, 2.11, 2.13]}, "guest_off_its_site_Å": 0.01, "largest_move_of_a_host_atom_Å": 0.15, "the_cell's_moment_μB": 2, "moment_on_the_guest_μB": 1.61, "highest_filled_orbital": {"eV": 5.89, "percent_on_the_guest": 70}, "lowest_empty_orbital": {"eV": 8.13, "percent_on_the_guest": 68}}, "0": {"nearest_atoms_Å": {"F": [2.13, 2.15, 2.17, 2.17, 2.18, 2.18]}, "guest_off_its_site_Å": 0.01, "largest_move_of_a_host_atom_Å": 0.22, "the_cell's_moment_μB": 3, "moment_on_the_guest_μB": 2.39, "highest_filled_orbital": {"eV": 7.48, "percent_on_the_guest": 72}, "lowest_empty_orbital": {"eV": 10.0, "percent_on_the_guest": 5}}}}, "DD-RSH-CAM": {"moments_and_shares": "Hirshfeld's and Voronoi's, in our DFT code", "nearest_atoms_of_the_replaced_atom_Å": {"F": [1.99, 1.99, 1.99, 1.99, 1.99, 1.99]}, "by_charge": {"+3": {"nearest_atoms_Å": {"F": [1.9, 1.92, 1.93, 1.93, 1.94, 1.94, 1.99]}, "guest_off_its_site_Å": 0.51, "largest_move_of_a_host_atom_Å": 1.02, "the_cell's_moment_μB": 0, "highest_filled_orbital": {"eV": -0.22, "percent_on_the_guest": 0}, "lowest_empty_orbital": {"eV": 11.05, "percent_on_the_guest": 64}}, "+2": {"nearest_atoms_Å": {"F": [1.92, 1.92, 1.99, 1.99, 1.99, 1.99]}, "guest_off_its_site_Å": 0.0, "largest_move_of_a_host_atom_Å": 0.17, "the_cell's_moment_μB": 1, "moment_on_the_guest_μB": 0.81, "highest_filled_orbital": {"eV": 5.04, "percent_on_the_guest": 70}, "lowest_empty_orbital": {"eV": 11.79, "percent_on_the_guest": 68}}, "+1": {"nearest_atoms_Å": {"F": [2.04, 2.04, 2.04, 2.04, 2.11, 2.11]}, "guest_off_its_site_Å": 0.0, "largest_move_of_a_host_atom_Å": 0.15, "the_cell's_moment_μB": 2, "moment_on_the_guest_μB": 1.64, "highest_filled_orbital": {"eV": 6.85, "percent_on_the_guest": 72}, "lowest_empty_orbital": {"eV": 13.23, "percent_on_the_guest": 68}}, "0": {"nearest_atoms_Å": {"F": [2.16, 2.17, 2.18, 2.18, 2.19, 2.19]}, "guest_off_its_site_Å": 0.01, "largest_move_of_a_host_atom_Å": 0.22, "the_cell's_moment_μB": 3, "moment_on_the_guest_μB": 2.46, "highest_filled_orbital": {"eV": 8.61, "percent_on_the_guest": 75}, "lowest_empty_orbital": {"eV": 14.73, "percent_on_the_guest": 4}}, "-1": {"nearest_atoms_Å": {"F": [2.07, 2.16, 2.18, 2.21, 2.23, 2.24]}, "guest_off_its_site_Å": 0.21, "largest_move_of_a_host_atom_Å": 0.61, "the_cell's_moment_μB": 2, "moment_on_the_guest_μB": 1.79, "highest_filled_orbital": {"eV": 10.07, "percent_on_the_guest": 32}, "lowest_empty_orbital": {"eV": 14.91, "percent_on_the_guest": 8}}}}}, "structure": {"host": {"relaxed_in": "r²SCAN", "relaxed_by": "our DFT code", "cell": {"a": 4.619, "c": 3.045}, "sites": [["Mg", "2a", 0, 0, 0], ["F", "4f", 0.303, 0.303, 0]], "starting_structure": "a measured one from the Crystallography Open Database"}, "defect_in_r²SCAN": {"supercell_vectors_Å": [[9.239, 0.0, -3.045], [0.0, 4.619, -9.134], [4.619, 9.239, 0.0]], "the_16_nearest_atoms_from_the_guest_by_charge_Å": {"+3": [["F", 1.64, 1.01, -0.01], ["F", -0.86, 0.35, -1.72], ["F", -0.85, 0.36, 1.72], ["F", -1.18, -1.56, 0.01], ["F", 1.0, -1.1, -1.3], ["F", 1.01, -1.1, 1.3], ["F", -0.71, 1.95, 0.0], ["F", -2.94, 0.98, 0.01], ["Mg", 0.27, -0.47, -3.24], ["Mg", 0.27, -0.47, 3.24], ["Mg", -2.31, 1.89, -1.63], ["Mg", -2.3, 1.91, 1.65], ["F", 1.59, 0.97, 2.97], ["F", 1.63, 0.95, -2.98], ["Mg", 2.68, 1.99, -1.61], ["Mg", 2.7, 1.98, 1.59]], "+2": [["F", 1.38, 1.37, 0.0], ["F", -1.38, -1.37, 0.0], ["F", 0.89, -0.88, 1.57], ["F", -0.89, 0.88, 1.57], ["F", -0.89, 0.88, -1.57], ["F", 0.89, -0.88, -1.57], ["Mg", 0.0, 0.0, -3.21], ["Mg", 0.0, 0.0, 3.21], ["F", -1.36, 3.13, 0.01], ["F", 1.36, -3.13, -0.01], ["F", -3.17, 1.36, 0.01], ["F", 3.17, -1.36, -0.01], ["F", 1.4, 1.39, 3.01], ["F", -1.39, -1.4, -3.01], ["F", 1.41, 1.39, -3.01], ["F", -1.41, -1.39, 3.01]], "+1": [["F", 1.46, 1.44, 0.01], ["F", -1.46, -1.44, 0.01], ["F", 0.9, -0.9, -1.62], ["F", -0.89, 0.89, 1.63], ["F", -0.92, 0.92, -1.68], ["F", 0.93, -0.92, 1.69], ["Mg", -0.01, 0.01, -3.18], ["Mg", 0.01, -0.02, 3.19], ["F", -1.37, 3.16, 0.01], ["F", 1.38, -3.16, 0.0], ["F", -3.18, 1.37, 0.01], ["F", 3.18, -1.37, 0.0], ["F", 1.42, 1.39, -3.03], ["F", -1.4, -1.41, -3.03], ["F", 1.4, 1.4, 3.04], ["F", -1.42, -1.39, 3.04]], "0": [["F", 1.53, 1.5, 0.07], ["F", -1.54, -1.5, -0.07], ["F", 1.04, -0.84, 1.73], ["F", -0.86, 1.02, 1.73], ["F", -1.04, 0.83, -1.73], ["F", 0.85, -1.02, -1.73], ["Mg", 0.02, 0.02, 3.15], ["Mg", -0.02, -0.02, -3.16], ["F", -1.4, 3.18, -0.01], ["F", 1.4, -3.19, 0.01], ["F", 3.21, -1.39, -0.02], ["F", -3.22, 1.39, 0.01], ["F", -1.4, -1.39, 3.03], ["Mg", 2.34, -2.29, 1.53], ["F", 1.4, 1.39, -3.04], ["Mg", -2.35, 2.29, -1.54]]}}}, "notes": {"on all the methods": ["Charges from +3 to −1 were calculated, in a supercell of 78 atoms whose images lie 9.7 Å apart. There, at one mean-value k-point, away from Γ, VASP relaxed 65 defect structures with PBEsol, and then, with r²SCAN, the best at each charge that the defect held. A relaxation stops, often at its first step in the second functional, once it is predicted to gain under 4 meV more in the first or 8 meV in the second (16 after its first step), and that gain is counted. One that runs out of steps may have up to 50 meV left. The size correction (after Kumagai and Oba) uses a static permittivity of 4.6 to 5.4 by axis. Of the structures in PBEsol, 36 began from random distortions, at charges of +3, +2, +1, 0 and −1. Where PBEsol left other forms near the best there, the lowest few were relaxed in r²SCAN too. Last, four in PBEsol began from the best structure of a nearby charge. That stage, with its finds carried to nearby charges, lowered the first supercell's own state by 0.22 eV at +3.", "Only the nearest neighbours are listed, so longer bonds may be left out.", "Every value leaves out spin–orbit coupling, which in r²SCAN hardly changes the host's gap. It is strong in the 5d shell of Ta, so any level or spin that involves that shell is less sure.", "The host was relaxed with its symmetry kept. On a coarser k-mesh that both codes took, VASP's gap with the supercell's PAW files differs from our DFT code's in HSE06 by −0.035 eV (−0.4%), and in DD-RSH-CAM by −0.087 eV (−0.6%). The conduction-band bottom is set by our DFT code's gap, so depths below it from VASP's cells would change by as much against VASP's own.", "DD-RSH-CAM's share of exact exchange comes from the electronic permittivity in r²SCAN, and wasn't made self-consistent. Fitted to the screening in the random-phase approximation on r²SCAN's bands, its inverse range is 1.53 Å⁻¹.", "The search can still miss a lower structure. In 91 settled defects of a random sample, twelve further random starting structures at each charge that they held lowered the least energy at some Fermi level by over 0.1 eV in 11, in r²SCAN's first supercell. The median of those falls was 0.4 eV (17% of the gap), and the largest 1.9 eV. Counting unstable charges too, 27 of 424 states fell by over 0.1 eV. This record's values include no such further random structures.", "At a charge of +3, the stage with random starts replaced the search's earlier state, for a gain of under 0.5 eV. That earlier state didn't go on to any larger supercell or hybrid, where it could be the lower. ", "To scale any error here, 0.1 eV is 1.1% of this crystal's gap in HSE06. The tests and other runs of ours that the methods' notes cite mostly used earlier builds of the programs."], "on r²SCAN": ["Aligned by the mean electrostatic potential, HSE06's valence-band top lies 1.13 eV below r²SCAN's, and its conduction-band bottom 0.29 eV above r²SCAN's, whose gap is 8.05 eV with the supercell's settings. Unless it is said below, a deep level stays put while those edges move, so its depth changes by that edge's shift.", "With r²SCAN, VASP also relaxed the states that are stable or nearly so in a larger supercell, of 192 atoms whose images lie 13.1 Å apart, and corrected them likewise. That changed their energies by +0.21 eV at +3, +0.11 eV at +2, +0.02 eV at +1, −0.02 eV at 0 and −0.04 eV at −1. The results include those changes, while the structures and the relaxation that follows a capture are the first cell's. Any other charge takes the change of the nearest one that was repeated. Counting from the valence-band top, the first cell alone gave (+3/+2) at 3.04 eV; (+2/+1) at 5.13 eV; (+1/0) at 7.25 eV. A still larger cell might move the formation energy by up to as much again, either way.", "No negative state was found to be stable in the gap (though the crossing (0/−1) lies only 0.22 eV inside the conduction band).", "At a charge of +3, it has 7 F at 1.93 to 2.08 Å, where Mg had 6 F at 1.99 Å, and lies 0.5 Å off the site, and one F atom has moved 1.0 Å towards the defect's site. At a charge of +2, with one unpaired electron and 90% of the atoms' spin on one Ta, it has 6 F at 1.94 to 2.01 Å, where Mg had 6 F at 1.99 Å. At a charge of +1, with two unpaired electrons and 93% of the atoms' spin on one Ta, it has 6 F at 2.05 to 2.14 Å, where Mg had 6 F at 1.99 Å. At a charge of 0, with three unpaired electrons and 93% of the atoms' spin on one Ta, it has 6 F at 2.15 to 2.19 Å, where Mg had 6 F at 1.99 Å.", "At a charge of +1 the defect can capture a hole from the valence-band top, which frees 5.03 eV. The atoms then move, by 1.6 amu^½ Å in mass-weighted distance, and give 1.65 eV to phonons, so the emission peaks at 3.38 eV. Of that relaxation, 0.69 eV is the correction for the cell's size, mostly for the ions' polarisation beyond it. The motion and its forces are only those within the cell. By the forces that set off that motion, the phonons' mean energy is 67 meV, and so the Huang–Rhys factor is 25. That makes the band 0.78 eV wide at half its height in the cold, and 0.84 eV at 300 K. The two states' parabolas cross 1.7 eV up, which is the classical barrier to capture without light. Any error in HSE06's gap passes into these energies. Stiff modes rule the phonons' mean energy, so the Huang–Rhys factor is a lower bound. This isn't the light of a transition within Ta's own d or f shells, which wasn't calculated. The hole is taken from its band's edge, though by this method it first traps itself in this crystal, by 1.42 eV, which would lower the zero-phonon line by as much. In our tests of an earlier version of this method in GaN, emission peaks were 0.15 to 0.9 eV too low, or 4 to 26% of its gap.", "Where Ta has a partly filled d or f shell, its levels are less sure, since r²SCAN misplaces such a shell.", "F₂ is taken as no richer than at 1000 K and 1 bar, and all else is at 0 K. With the Fermi level less than 4.27 eV above the valence-band top its energy is below zero, so it would form until it had pushed the Fermi level back.", "The size correction reaches 3.7 eV in the first supercell, so the energy at a charge of +3 and +2 is less sure. HSE06 often makes so wide a gap too narrow, by a few tenths of an eV or, in the widest, by over 2 eV, so levels may lie further from one edge or both than is given, and one just inside the true gap may be missed. The edges' error also passes into the formation energies of charged states, and of those with a shallow or localised carrier.", "The chemical potentials rest on energies at 0 K in r²SCAN, by our DFT code, of the elements, the host and any competing phases, each relaxed within its symmetry and searched for lower magnetic states in small cells. Those phases were picked from lists of known and predicted crystals by earlier calculations and learned potentials' estimates, so one may have been missed. Unmeasured cells that seem to be only the host with a little of the guest weren't counted.", "The potentials depend on a compound of which our lists have no measured structure. If it isn't really so stable, the defect would usually cost less."], "on HSE06": ["Our DFT code then relaxed the perfect cell and five of the defect's structures in HSE06, on the same lattice. The perfect cell's atoms hardly moved. The valence-band top and the gap of 9.47 eV are HSE06's by our DFT code for the crystal's own cell, whose atoms were relaxed likewise, but on a k-mesh and with its symmetry kept. That hardly changed the gap.", "At each structure's end our DFT code searched for a lower electronic state, with the net spin free. The atoms were held in that search, so it can miss a state that is lower only once they have moved. For the states that count it found none more than 0.03 eV lower.", "With r²SCAN, VASP also relaxed the states that are stable or nearly so in a larger supercell, of 192 atoms whose images lie 13.1 Å apart, and corrected them likewise. That changed their energies by +0.21 eV at +3, +0.11 eV at +2, +0.02 eV at +1, −0.02 eV at 0 and −0.04 eV at −1. HSE06 wasn't run in that cell, and its energies at those charges are given the same changes. Any other charge takes the change of the nearest one that was repeated.", "As the Fermi level rises through the gap, the defect's charge goes from +3 to +2, then +1, then 0. (+3/+2) lies 3.08 eV above the valence-band top and 6.39 eV below the conduction-band bottom. (+2/+1) lies 5.12 eV above the valence-band top and 4.34 eV below the conduction-band bottom. (+1/0) lies 7.34 eV above the valence-band top and 2.12 eV below the conduction-band bottom. No negative state was found to be stable in the gap (though the crossing (0/−1) lies only 0.33 eV inside the conduction band).", "Counting from the valence-band top, the study from r²SCAN's energies, in the same gap, has (+3/+2) at 2.95 eV; (+2/+1) at 5.03 eV; (+1/0) at 7.21 eV.", "At a charge of +3, it has 7 F at 1.92 to 2.05 Å, where Mg had 6 F at 1.99 Å, and lies 0.5 Å off the site, and one F atom has moved 1.0 Å towards the defect's site. At a charge of +2, with one unpaired electron and 81% of the atoms' spin on one Ta, it has 6 F at 1.93 to 2.01 Å, where Mg had 6 F at 1.99 Å. At a charge of +1, with two unpaired electrons and 81% of the atoms' spin on one Ta, it has 6 F at 2.04 to 2.13 Å, where Mg had 6 F at 1.99 Å. At a charge of 0, with three unpaired electrons and 80% of the atoms' spin on one Ta, it has 6 F at 2.13 to 2.18 Å, where Mg had 6 F at 1.99 Å.", "The defect's own relaxation in HSE06 gained 0.03 eV at +3, 0.01 eV at +2, 0.01 eV at +1, 0.02 eV at 0 and 0.03 eV at −1.", "At a charge of +1 the defect can capture a hole from the valence-band top, which frees 5.12 eV. The atoms then move, by 1.5 amu^½ Å in mass-weighted distance, and give 1.63 eV to phonons, so the emission peaks at 3.49 eV. Of that relaxation, 0.69 eV is the correction for the cell's size, mostly for the ions' polarisation beyond it. The motion and its forces are only those within the cell. By the forces that set off that motion, the phonons' mean energy is 67 meV, and so the Huang–Rhys factor is 24. That makes the band 0.78 eV wide at half its height in the cold, and 0.84 eV at 300 K. The two states' parabolas cross 1.9 eV up, which is the classical barrier to capture without light. Any error in HSE06's gap passes into these energies. Stiff modes rule the phonons' mean energy, so the Huang–Rhys factor is a lower bound. This isn't the light of a transition within Ta's own d or f shells, which wasn't calculated. This hybrid's light, as it's calculated here, wasn't checked against measurement.", "Where Ta has a partly filled d or f shell, its levels are less sure, since its starting structures and spins come from semilocal functionals, and a hybrid too can misplace such a shell.", "HSE06 often makes so wide a gap too narrow, by a few tenths of an eV or, in the widest, by over 2 eV, so levels may lie further from one edge or both than is given, and one just inside the true gap may be missed."], "on DD-RSH-CAM": ["Our DFT code then relaxed the perfect cell and five of the defect's structures in DD-RSH-CAM, on the same lattice. The perfect cell's atoms moved by up to 0.01 Å, which gained 0.03 eV, and the defect's structures were given the same moves beforehand. The valence-band top and the gap of 14.21 eV are DD-RSH-CAM's by our DFT code for the crystal's own cell, whose atoms were relaxed likewise, but on a k-mesh and with its symmetry kept. That widened the gap by 0.01 eV. DD-RSH-CAM's share of exact exchange falls from 100% at short range to 51% at long range, which is the inverse of the crystal's electronic permittivity, and is half way between at 0.3 Å.", "At each structure's end our DFT code searched for a lower electronic state, with the net spin free. The atoms were held in that search, so it can miss a state that is lower only once they have moved. For the states that count it found none more than 0.03 eV lower.", "With r²SCAN, VASP also relaxed the states that are stable or nearly so in a larger supercell, of 192 atoms whose images lie 13.1 Å apart, and corrected them likewise. That changed their energies by +0.21 eV at +3, +0.11 eV at +2, +0.02 eV at +1, −0.02 eV at 0 and −0.04 eV at −1. DD-RSH-CAM wasn't run in that cell, and its energies at those charges are given the same changes. Any other charge takes the change of the nearest one that was repeated.", "As the Fermi level rises through the gap, the defect's charge goes from +3 to +2, then +1, then 0, then −1. (+3/+2) lies 6.13 eV above the valence-band top and 8.08 eV below the conduction-band bottom. (+2/+1) lies 8.21 eV above the valence-band top and 6.00 eV below the conduction-band bottom. (+1/0) lies 10.51 eV above the valence-band top and 3.70 eV below the conduction-band bottom. (0/−1) lies 13.70 eV above the valence-band top and 0.52 eV below the conduction-band bottom.", "Counting from the valence-band top, the study from r²SCAN's energies, in HSE06's gap of 9.5 eV, has (+3/+2) at 2.95 eV; (+2/+1) at 5.03 eV; (+1/0) at 7.21 eV. That puts (+3/+2) 6.52 eV, (+2/+1) 4.43 eV and (+1/0) 2.25 eV below HSE06's conduction-band bottom.", "At a charge of +3, it has 7 F at 1.90 to 1.99 Å, where Mg had 6 F at 1.99 Å, and lies 0.5 Å off the site, and one F atom has moved 1.0 Å towards the defect's site. At a charge of +2, with one unpaired electron and 81% of the atoms' spin on one Ta, it has 6 F at 1.92 to 1.99 Å, where Mg had 6 F at 1.99 Å. At a charge of +1, with two unpaired electrons and 82% of the atoms' spin on one Ta, it has 6 F at 2.04 to 2.11 Å, where Mg had 6 F at 1.99 Å. At a charge of 0, with three unpaired electrons and 82% of the atoms' spin on one Ta, it has 6 F at 2.16 to 2.19 Å, where Mg had 6 F at 1.99 Å. At a charge of −1, with two unpaired electrons and 81% of the atoms' spin on one Ta, it has 6 F at 2.07 to 2.24 Å, where Mg had 6 F at 1.99 Å.", "The defect's own relaxation in DD-RSH-CAM gained 0.21 eV at +3, 0.05 eV at +2, 0.02 eV at +1, 0.06 eV at 0 and 0.05 eV at −1.", "At a charge of +3 the defect can capture an electron from the conduction-band bottom, which frees 8.08 eV. The atoms then move, by 8.9 amu^½ Å in mass-weighted distance, and give 2.31 eV to phonons, so the emission peaks at 5.77 eV. Of that relaxation, 0.61 eV is the correction for the cell's size, mostly for the ions' polarisation beyond it. The motion and its forces are only those within the cell. By the forces that set off that motion, the phonons' mean energy is 62 meV. That makes the band 0.89 eV wide at half its height in the cold, and 0.98 eV at 300 K. The two states' parabolas cross 3.6 eV up, which is the classical barrier to capture without light. Any error in DD-RSH-CAM's gap passes into these energies. Stiff modes rule the phonons' mean energy, and far softer ones the atoms' motion, so that Huang–Rhys factor can't be trusted. This isn't the light of a transition within Ta's own d or f shells, which wasn't calculated. This hybrid's light, as it's calculated here, wasn't checked against measurement.", "Where Ta has a partly filled d or f shell, its levels are less sure, since its starting structures and spins come from semilocal functionals, and a hybrid too can misplace such a shell.", "In our tests on seven alkali halides, DD-RSH-CAM's gap was within 0.45 eV of the measured one in five, and 0.8 and 1.3 eV too wide in the two fluorides. So this gap may be too wide, and levels may lie nearer one edge or both than is given."]}, "run_times": ["HSE06 single point, with a search for lower states, in our DFT code, 2 runs (78 atoms): 225 to 782 s each on 8 vCPUs (AMD EPYC).", "HSE06 relaxation, with a search for lower states, in our DFT code, 6 runs (78 atoms): 119 to 1,058 s each on 8 vCPUs (AMD EPYC, Intel Xeon).", "HSE06 band edges of the host in our DFT code (6 atoms): 5 s on 16 vCPUs (AMD EPYC).", "HSE06 relaxation of the host's own cell in our DFT code (6 atoms): 10 s on 8 vCPUs (AMD EPYC).", "HSE06 band edges of the host in our DFT code (6 atoms): 11 s on 8 vCPUs (AMD EPYC).", "DD-RSH-CAM single point, with a search for lower states, in our DFT code, 2 runs (78 atoms): 546 to 2,326 s each on 8 vCPUs (AMD EPYC).", "DD-RSH-CAM relaxation, with a search for lower states, in our DFT code, 6 runs (78 atoms): 270 to 4,104 s each on 8 vCPUs (AMD EPYC, Intel Xeon).", "DD-RSH-CAM band edges of the host in our DFT code (6 atoms): 10 s on 16 vCPUs (AMD EPYC).", "DD-RSH-CAM relaxation of the host's own cell in our DFT code (6 atoms): 80 s on 8 vCPUs (Intel Xeon).", "DD-RSH-CAM band edges of the host in our DFT code (6 atoms): 14 s on 8 vCPUs (AMD EPYC).", "HSE06 single point of a reference in our DFT code, 2 runs (1 to 2 atoms): 24 to 27 s each on 8 vCPUs (AMD EPYC).", "r²SCAN single point, with a search for lower states, in our DFT code, 5 runs (78 atoms): 30 to 245 s each on 8 vCPUs (AMD EPYC, Intel Xeon).", "r²SCAN single point of a reference in our DFT code, 2 runs (1 to 2 atoms): 4 s each on 8 vCPUs (AMD EPYC).", "G₀W₀ of the host in our DFT code (6 atoms): 6 s on 16 vCPUs (AMD EPYC).", "G₀W₀ of a doped supercell in our DFT code (78 atoms): 110 s on 16 vCPUs (Intel Xeon)."]}